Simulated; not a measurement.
{"formula": "Sc4Ni3Rh", "space_group": "Pmmm", "property": "electric field gradients and quadrupole couplings", "method": {"name": "r²SCAN", "program": "our DFT code", "known_error": "In our tests on 74 crystals, 83 quadrupole couplings of various elements lay typically 10% from the measured ones, and within 25% four times in five, though small ones can be far off."}, "notes": ["The gradients are for atoms at rest. Vzz is the tensor's principal value of largest size. A coupling is the size of eQVzz/h, for the isotope's tabulated quadrupole moment Q (Stone, IAEA, INDC(NDS)-0833, 2021). A site's number counts its element's sites in the structure's order."], "caution": "Some of these results are doubtful; see the notes after them.", "structure": {"cell": {"a": 3.138, "b": 4.495, "c": 8.998}, "sites": [["Sc", "1a", 0, 0, 0], ["Sc", "1c", 0, 0, 0.5], ["Sc", "2r", 0, 0.5, 0.2457], ["Ni", "1f", 0.5, 0.5, 0], ["Ni", "2s", 0.5, 0, 0.2511], ["Rh", "1h", 0.5, 0.5, 0.5]], "relaxed_in": "r²SCAN", "starting_structure": "a calculated one from the Alexandria database"}, "values": {"sites": {"Sc1": {"Vzz_1e21_V_per_m2": -0.17, "asymmetry": 0.82, "Vzz_axis": "along c", "isotope": "45Sc", "quadrupole_coupling_size_MHz": 0.909, "highest_NQR_line_MHz": 0.181}, "Sc2": {"Vzz_1e21_V_per_m2": -1.39, "asymmetry": 0.22, "Vzz_axis": "along b", "isotope": "45Sc", "quadrupole_coupling_size_MHz": 7.38, "highest_NQR_line_MHz": 1.57}, "Sc3": {"Vzz_1e21_V_per_m2": -0.73, "asymmetry": 0.01, "Vzz_axis": "along c", "isotope": "45Sc", "quadrupole_coupling_size_MHz": 3.91, "highest_NQR_line_MHz": 0.837}, "Ni1": {"Vzz_1e21_V_per_m2": 0.36, "asymmetry": 0.65, "isotope": "61Ni", "quadrupole_coupling_size_MHz": 1.42, "highest_NQR_line_MHz": 0.756}, "Ni2": {"Vzz_1e21_V_per_m2": null}, "Rh": {"Vzz_1e21_V_per_m2": 1.87, "asymmetry": 0.72}}}, "ground_state": {"method": "r²SCAN", "program": "our DFT code", "energy_above_hull_meV_per_atom": 8, "magnetic_order": "none"}, "notes_on_the_results": {"notes": ["In 10²¹ V/m², Vzz comes out as +0.08 (asymmetry 0.89) at Ni2. That isn't given as a value, since it changes much with the k-points.", "The gradient at Ni1 is less sure than the known error says. In our repeats of gradients over 0.3 × 10²¹ V/m² that passed our other checks, our DFT code's and VASP's sizes differed by over a quarter at 17 of 48 sites of Ni and 12 of 44 of Ir, against 4% of all others.", "At Ni1 and Rh, a coarser mesh of k-points may change the gradient by up to a quarter, or by 0.04 × 10²¹ V/m² where it is small.", "Where the asymmetry is near 1, Vzz's sign and axis say little."]}, "run_times": {"this_property": ["Our DFT code, r²SCAN single point with electric field gradients, 2 runs (8 atoms): 16 s (1,400 k-points) and 29 s (3,136 k-points) on 16 vCPUs (AMD EPYC)."]}}